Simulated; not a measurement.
{"formula": "BaPb4Te5", "space_group": "Immm", "property": "electric field gradients and quadrupole couplings", "method": {"name": "r²SCAN+rVV10", "program": "dft", "known_error": "In our tests on 74 crystals, 83 quadrupole couplings of various elements lay typically 10% from the measured ones, and within 25% four times in five, though small ones can be far off."}, "notes": ["The gradients are for atoms at rest. Vzz is the tensor's principal value of largest size. A coupling is the size of eQVzz/h, for the isotope's tabulated quadrupole moment Q (Stone, IAEA, INDC(NDS)-0833, 2021). A site's number counts its element's sites in the structure's order.", "Spin–orbit coupling is left out, which can move the gradients at and beside Pb and Te. In our tests it moved some heavy elements' by next to nothing, and Bi's in Bi₂Se₃ by over half.", "We haven't compared a gradient at Pb1 and Pb2 with measurement, so the known error doesn't cover it.", "The remaining notes are on the crystal's structure and ground state.", "Without spin–orbit coupling, the gap in r²SCAN+rVV10 of a compound of Pb, Bi or Po can be far wider than the real one, as it is in PbTe and Bi₂Te₃.", "With spin–orbit coupling a gap in r²SCAN+rVV10 is usually too narrow, so it needn't be nearer the real one than the gap without."], "caution": "Some of these results are doubtful; see the notes after them.", "structure": {"cell": {"a": 4.657, "b": 6.611, "c": 23.405}, "sites": [["Ba", "2a", 0, 0, 0], ["Pb", "4i", 0, 0, 0.203], ["Pb", "4i", 0, 0, 0.3985], ["Te", "2d", 0.5, 0, 0.5], ["Te", "4j", 0.5, 0, 0.1083], ["Te", "4j", 0.5, 0, 0.3023]], "relaxed_in": "r²SCAN+rVV10", "starting_structure": "a calculated one from the Alexandria database"}, "values": {"sites": {"Ba": {"Vzz_1e21_V_per_m2": -6.62, "asymmetry": 0.43, "Vzz_axis": "along b (towards a neighbouring Te)", "isotope": "137Ba", "quadrupole_coupling_size_MHz": 37.8, "highest_NQR_line_MHz": 19.5}, "Pb1": {"Vzz_1e21_V_per_m2": 3.22, "asymmetry": 0.44}, "Pb2": {"Vzz_1e21_V_per_m2": 4.54, "asymmetry": 0.04}, "Te1": {"Vzz_1e21_V_per_m2": -29.9, "asymmetry": 0.03}, "Te2": {"Vzz_1e21_V_per_m2": 12.7, "asymmetry": 0.04}, "Te3": {"Vzz_1e21_V_per_m2": -1.74, "asymmetry": 0.9}}}, "ground_state": {"method": "r²SCAN+rVV10", "program": "dft", "energy_above_hull_meV_per_atom": 24, "magnetic_order": "none"}, "notes_on_the_results": {"notes": ["Where the asymmetry is near 1, Vzz's sign and axis say little."]}, "run_times": {"this_property": ["r²SCAN+rVV10 single point with electric field gradients (10 atoms, 120 k-points): 32 s on 4 vCPUs (Intel Xeon)."]}}